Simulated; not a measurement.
{"formula": "Mn(SO4)2", "space_group": "C2/m", "property": "surface energy and band edges", "of": {"face": "(1 1 0)", "termination": "O, with O at 0.35 Å and S at 0.83 Å beneath it as cut"}, "method": {"name": "r²SCAN+U+rVV10 (U = 1.7 eV on Mn) on a slab, with HSE06 for the band edges that are marked so", "program": "dft", "known_error": "Magnets with a gap are untested, and on ten faces of other crystals ionisation energies were on average 0.8 eV too low in r²SCAN and 0.4 eV off in HSE06, and up to 1.7 and 1.1 too low. No slab in those tests had a U."}, "notes": ["The slab was started in the crystal's magnetic order, and no other was tried at the face.", "Layers, chains or molecules can stay where the learned potential left them, with forces under the limit, so the outer atoms' moves are unsure.", "The moments are sizes, for each element's outermost atoms, however deep those lie. Each is within a sphere whose radius is about 0.4 of its atom's shortest bond, so a change in that bond at the face changes the value by that alone.", "The cut breaks no bond between nearest neighbours.", "With a U, the d or f electrons at a face may have several states, and no other was sought.", "The slab is bare and stoichiometric. A learned potential (PET-OMat) chose its cut and starting positions, from which r²SCAN+U+rVV10 relaxed it, with its middle held. A reconstruction may have been missed.", "The remaining notes are on the crystal's structure and ground state.", "In our tests on oxides, the gap in r²SCAN with a U missed measured ones by 0.5 eV on average, and was about as often too wide as too narrow.", "r²SCAN+U+rVV10 can choose the wrong magnetic order, or give one to a crystal that really has none."], "caution": "The crystal's structure or ground state is in some doubt; see the notes after the results.", "values": {"surface_energy_J_per_m2": 0.11, "ionisation_energy_eV": 9.21, "electron_affinity_eV": 7.23, "ionisation_energy_hse06_eV": 10.06, "electron_affinity_hse06_eV": 6.95, "gap_at_face_eV": 1.99, "tensile_surface_stress_averaged_over_directions_N_per_m": 0.0, "outer_atoms_move_out_from_slab_middle_A": {"O": 0.01}, "moment_within_spheres_of_topmost_atoms_μB": {"Mn": 2.74}, "their_moment_within_spheres_in_the_crystal_μB": {"Mn": 2.75}}, "structure": {"cell": {"a": 9.196, "b": 6.656, "c": 4.486, "beta": 98.91}, "sites": [["Mn", "2a", 0, 0, 0], ["S", "4i", 0.1954, 0, 0.6547], ["O", "4i", 0.1641, 0, 0.3171], ["O", "4i", 0.3498, 0, 0.7463], ["O", "8j", 0.1126, 0.1724, 0.777]], "relaxed_in": "r²SCAN+U+rVV10 (U = 1.7 eV on Mn)", "starting_structure": "a calculated one from the Alexandria database", "slab": {"atoms": 66, "thickness_A": 16.1, "surface_cell": {"a": 5.68, "b": 8.97, "gamma": 97.2}}}, "ground_state": {"method": "r²SCAN+U+rVV10", "program": "dft", "energy_above_hull_meV_per_atom": 63, "magnetic_order": "antiferromagnetic"}, "notes_on_the_results": {"notes": ["The remaining notes are on the crystal's structure and ground state.", "The crystal's relaxation moved far from the starting structure."]}, "run_times": {"this_property": ["The learned potential PET-OMat, first guess at the structure, which DFT may not use (22 atoms): 13 s on 4 vCPUs (AMD EPYC).", "The learned potential PET-OMat, screening and relaxations of candidate slabs, 4 runs: from 3.1 min (at most 96 atoms, 1 face) to 8.2 min (at most 96 atoms, 10 faces) on 16 vCPUs, summing to 19 min.", "r²SCAN+U+rVV10 relaxation in a fixed cell, 6 runs (spin-polarised, cell with vacuum): from 74 s (44 atoms, 6 k-points, 8 steps) to 97 s (110 atoms, 6 k-points, 2 steps) on 16 vCPUs (Intel Xeon), summing to 8.6 min.", "r²SCAN+U+rVV10 single point, 12 runs (spin-polarised): from 13 s (22 atoms, 72 k-points) to 3.1 min (132 atoms, 9 k-points, cell with vacuum) on 16 vCPUs (Intel Xeon), summing to 13 min.", "r²SCAN+U+rVV10 single point with band energies, 4 runs (spin-polarised): from 9 s (22 atoms, 30 k-points, bands at 1 k-point) to 4.4 min (110 atoms, 12 k-points, bands at 16 k-points, cell with vacuum) on 16 vCPUs, summing to 9.6 min.", "HSE06 single point with band energies (22 atoms, 30 k-points, bands at 5 k-points, spin-polarised): 80 s on 16 vCPUs (Intel Xeon).", "HSE06 single point, 3 runs (spin-polarised, cell with vacuum): from 3.5 min (66 atoms, 4 k-points) to 7.3 min (88 atoms, 4 k-points) on 16 vCPUs (Intel Xeon), summing to 14 min.", "Together these used 18 vCPU-hours.", "These runs were for 3 cuts of its faces together."]}}